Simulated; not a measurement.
{"formula": "UCoB4", "space_group": "Pbam", "property": "electric field gradients and quadrupole couplings", "method": {"name": "r²SCAN", "program": "dft", "known_error": "In our tests on 74 crystals, none a known magnet or with a U, 83 quadrupole couplings lay typically 10% from the measured ones, but small ones can be far off, and in four salts with nearly degenerate d orbitals Fe's Mössbauer splittings were mostly 1.6 to 3 times too large."}, "notes": ["The gradients are for atoms at rest. Vzz is the tensor's principal value of largest size. A coupling is the size of eQVzz/h, for the isotope's tabulated quadrupole moment Q (Stone, IAEA, INDC(NDS)-0833, 2021). A site's number counts its element's sites in the structure's order.", "Spin–orbit coupling is left out, which can move the gradients at and beside U. In our tests it moved some heavy elements' by next to nothing, and Bi's in Bi₂Se₃ by over half.", "The gradients are those of the magnetic state, whose order, uneven filling of the orbitals or slight distortion can give a site a gradient or an asymmetry that the structure's symmetry forbids. Where it makes a site's atoms differ, the largest is given. An NQR line leaves out the hyperfine field of that order, which would split it.", "The remaining notes are on the crystal's structure and ground state.", "A partly filled 5f shell has several states in r²SCAN, and a calculation can end in one that is up to 0.1 eV per atom above the lowest, with another gap and another ranking of the magnetic orders. In our tests, r²SCAN's volumes for metals with moments on uranium ran from 4% too small to 7% too large.", "DFT can miss strong correlation in the 5f bands of uranium, so the real states at the Fermi level may be quite different.", "r²SCAN can give a metal moments that are too large, or that the real one lacks, and can choose the wrong order."], "caution": "Some of these results are doubtful; see the notes after them.", "values": {"sites": {"U": {"Vzz_1e21_V_per_m2": null}, "Co": {"Vzz_1e21_V_per_m2": 3.2, "asymmetry": 0.4, "isotope": "59Co", "quadrupole_coupling_size_MHz": 32.5, "highest_NQR_line_MHz": 6.85}, "B1": {"Vzz_1e21_V_per_m2": -0.51, "asymmetry": 0.33, "Vzz_axis": "at 17° to its shortest bond (to B)", "isotope": "11B", "quadrupole_coupling_size_MHz": 0.496, "highest_NQR_line_MHz": 0.253}, "B2": {"Vzz_1e21_V_per_m2": 1.0, "asymmetry": 0.63, "Vzz_axis": "along c", "isotope": "11B", "quadrupole_coupling_size_MHz": 0.978, "highest_NQR_line_MHz": 0.521}, "B3": {"Vzz_1e21_V_per_m2": -0.43, "asymmetry": 0.91, "Vzz_axis": "at 19° to its shortest bond (to B)", "isotope": "11B", "quadrupole_coupling_size_MHz": 0.427, "highest_NQR_line_MHz": 0.241}, "B4": {"Vzz_1e21_V_per_m2": -0.34, "asymmetry": 0.77, "Vzz_axis": "at 27° to its shortest bond (to B)", "isotope": "11B", "quadrupole_coupling_size_MHz": 0.335, "highest_NQR_line_MHz": 0.183}}}, "structure": {"cell": {"a": 5.909, "b": 11.428, "c": 3.428}, "sites": [["U", "4g", 0.1283, 0.1501, 0], ["Co", "4g", 0.1323, 0.4112, 0], ["B", "4h", 0.0251, 0.6909, 0.5], ["B", "4h", 0.113, 0.5456, 0.5], ["B", "4h", 0.1351, 0.9661, 0.5], ["B", "4h", 0.2153, 0.8139, 0.5]], "relaxed_in": "r²SCAN", "starting_structure": "a calculated one from the Materials Project"}, "ground_state": {"method": "r²SCAN", "program": "dft", "energy_above_hull_meV_per_atom": 0, "magnetic_order": "antiferromagnetic"}, "notes_on_the_results": {"notes": ["In 10²¹ V/m², Vzz comes out as −11.7 (asymmetry 0.38) at U. That isn't given as a value, since the f shell may be partly filled, and this calculation can't be relied on for which of its orbitals are filled.", "By Löwdin's projections, B1's p orbital along the axis of Vzz holds 0.84 electrons, and the two across it 0.84 each on average; B2's p orbital along the axis of Vzz holds 0.85 electrons, and the two across it 0.87 each on average; B3's p orbital along the axis of Vzz holds 0.84 electrons, and the two across it 0.84 each on average. These counts move charge from anions to cations, so they compare only between sites with like neighbours, and to about 0.03 electron. So small an imbalance says little about the gradient.", "At Co, a coarser mesh of k-points may change the gradient by up to a quarter, or by 0.04 × 10²¹ V/m² where it is small.", "Where the asymmetry is near 1, Vzz's sign and axis say little.", "The remaining notes are on the crystal's structure and ground state.", "The ground state's moments on uranium are the spins alone, without the orbital moments that spin–orbit coupling brings. The real moments on uranium, and their order, may be quite different, and in many such metals they vanish.", "Spin–orbit coupling takes the ground state's density of states at the Fermi level from 0.36 to 0.44 per eV per atom."]}, "run_times": {"this_property": ["r²SCAN single point with electric field gradients, 2 runs (24 atoms, spin-polarised): 2.5 min (360 k-points) and 5.8 min (832 k-points) on 16 vCPUs.", "r²SCAN single point (24 atoms, 360 k-points, spin-polarised): 3.8 min on 16 vCPUs (Intel Xeon).", "Together these used 3.2 vCPU-hours."]}}